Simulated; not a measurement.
{"step": "C• + H₂ → C–H + H", "site": "a dangling bond on C, backed by three Si", "place": "1.2 Å into the 4H-SiC from interface 2, 4H-SiC(1-100) under SiO₂", "stack": "SiO₂ on 4H-SiC(1-100)", "series": ["the step X• + H₂ → X–H + H (X is the site's own atom), at the dangling bonds in a stack of SiO₂ on 4H-SiC(1-100)"], "model": "The clean cell has 265 atoms and is 12.3 × 10.1 Å in the plane. It repeats 13 Å of 4H-SiC and 12 Å of amorphous SiO₂, with no vacuum. In the plane the 4H-SiC has r²SCAN's lattice constant (a = 3.078 Å). The film is one small, fully bonded network of about 2.2 g/cm³, which stands in for the glass. Interface 1 has seven Si–O, four C–Si and three C–O bonds to the film. Interface 2 has seven Si–O, five C–Si and two C–O bonds to the film. The cell is one of 48 networks that were annealed by switching bonds under a model of springs, with four H atoms on chosen sorts of site. The learned potential PET-MAD relaxed the lowest, and r²SCAN chose among eight for a low energy, a clean gap, a small field in the channel and a usual density. The cell was aged until 47 anneals and pushes with PET-MAD proposed nothing that r²SCAN put 0.01 eV lower. r²SCAN then relaxed its atoms and its period. A real interface has many local structures, and this is only one.", "method": "Plane-wave PAW DFT in our DFT code, with waves that fade out about a cutoff of 510 eV and end at 561, the one k-point (¼, ¼, ¼) and 0.01 eV of Gaussian smearing. A model of springs sketched routes for this step, with its possible partners and the sides from which they meet. PET-MAD and another learned potential followed those, and proposed 3 routes. The meta-GGA r²SCAN took a single point at each one's top, and relaxed the ends of each, with all atoms free in a fixed lattice. It ran a climbing-image nudged elastic band of five inner images on 2 of them, and the one with about the lowest top is given, with a preference for the named bonds and for low ends. The screened hybrid HSE06 then relaxed that route's ends and band again. The values in the double range-separated hybrid HISS and the long-range corrected hybrid LC-ωPBE are single points on HSE06's structures. The values in r²SCAN+rVV10 and the GGA RPBE are single points on r²SCAN's structures. The periodic images of each stage's fitted dipole are removed by this study's own model of layered dielectrics. Every functional's start, top and end were solved with a search for lower electronic states. This is one step at one site of one model, and another mechanism can be lower. The energies have no vibrations, tunnelling or temperature.", "known_errors": "Against 10 measured activation energies of H₂'s reaction with dangling bonds and of the H's loss, with zero-point terms, HSE06 was 0.35 eV off on average (16% of their size). That missed our marks, but beat predicting no change between like cases. The others' mean misses were: HISS 0.36 eV (17%), r²SCAN 0.39 eV (18%). At the Si and Ge of a channel, its barriers counted from H₂ in the gas were on average 0.33 eV too low (21%), and its energies to free an H atom 0.48 eV too high (18%). Some of the measured barriers count from H₂ dissolved in the oxide, which could move that first error by 0.1 eV (6%) either way. Those are all in Si, SiGe, SiC or SiO₂, and no other material's, passivant's or step's energy was checked. In 162 cases drawn at random, a wider search from another seed found a top over 0.1 eV lower in r²SCAN for 11, by up to 1.05 eV (65% of its barrier). In 124 cases, VASP's r²SCAN barrier on the same structures differed by 0.01 eV on average (0.9%). A site alone was relaxed once from the clean stack's structure, with no search for lower forms. ", "conventions": "The reaction energy is the end's less the start's. Each is this route's own local minimum, with the reactants or the products side by side, and their lowest form can lie well under it. Atoms keep their numbers in the clean stack, but for added ones and the site's own H, which follow those, and z runs across the layers. Each near atom is given in one periodic image, so a bond may cross the cell's edge. An IAO charge is an atom's charge in our DFT code's intrinsic atomic orbitals.", "bonds_in_HSE06": {"broken": ["H266–H267"], "formed": ["C19–H266"]}, "barrier_eV": {"HSE06": 0.77, "HISS": 0.83, "LC-ωPBE": 0.83, "r²SCAN": 0.75, "r²SCAN+rVV10": 0.71, "RPBE": 1.01}, "reverse_barrier_eV": {"HSE06": 0.65, "HISS": 0.73, "LC-ωPBE": 0.81, "r²SCAN": 0.48, "r²SCAN+rVV10": 0.49, "RPBE": 0.57}, "reaction_energy_eV": {"HSE06": 0.12, "HISS": 0.1, "LC-ωPBE": 0.01, "r²SCAN": 0.27, "r²SCAN+rVV10": 0.23, "RPBE": 0.44}, "eV over the neutral dangling bond alone and H₂ in the gas": {"start": {"HSE06": -0.01, "HISS": -0.01, "LC-ωPBE": 0.02, "r²SCAN": -0.02, "r²SCAN+rVV10": -0.1, "RPBE": 0.04}, "top": {"HSE06": 0.76, "HISS": 0.81, "LC-ωPBE": 0.84, "r²SCAN": 0.72, "r²SCAN+rVV10": 0.61, "RPBE": 1.06}, "end": {"HSE06": 0.12, "HISS": 0.08, "LC-ωPBE": 0.03, "r²SCAN": 0.24, "r²SCAN+rVV10": 0.12, "RPBE": 0.49}}, "eV over the neutral passivated site alone and a free H atom": {"start": {"HSE06": -0.12, "HISS": -0.1, "LC-ωPBE": 0.0, "r²SCAN": -0.32, "r²SCAN+rVV10": -0.36, "RPBE": -0.34}, "top": {"HSE06": 0.65, "HISS": 0.73, "LC-ωPBE": 0.83, "r²SCAN": 0.42, "r²SCAN+rVV10": 0.35, "RPBE": 0.67}, "end": {"HSE06": 0.0, "HISS": 0.0, "LC-ωPBE": 0.02, "r²SCAN": -0.06, "r²SCAN+rVV10": -0.13, "RPBE": 0.1}}, "reaction_energy_between_the_separated_parts_eV": {"HSE06": 0.11, "HISS": 0.08, "LC-ωPBE": 0.01, "r²SCAN": 0.3, "r²SCAN+rVV10": 0.25, "RPBE": 0.39}, "agreement_of_the_functionals": {"spread_of_the_barrier": "0.30 eV, or 39% of HSE06's barrier", "all_give_the_reaction_energy_one_sign": true}, "paths": {"HSE06": {"distance_along_it_angstrom": [0.0, 2.0, 3.72, 5.43, 7.04, 9.24, 11.54], "uncorrected_energy_eV": [0.0, 0.03, 0.15, 0.64, 0.77, 0.18, 0.12], "lengths_angstrom": {"C19–H266": [5.63, 4.94, 3.88, 2.7, 1.4, 1.1, 1.1], "H266–H267": [0.74, 0.74, 0.74, 0.73, 0.88, 3.25, 4.93]}}, "r²SCAN": {"distance_along_it_angstrom": [0.0, 1.74, 3.52, 5.14, 6.74, 8.22, 9.72], "uncorrected_energy_eV": [0.0, 0.02, 0.14, 0.61, 0.75, 0.35, 0.27], "lengths_angstrom": {"C19–H266": [5.57, 4.85, 3.79, 2.68, 1.38, 1.1, 1.1], "H266–H267": [0.74, 0.74, 0.74, 0.73, 0.9, 2.55, 3.96]}}}, "hydrogen's_vibrations_in_r²SCAN": {"moving_atoms_with_all_others_held": ["H266", "H267"], "harmonic_modes_per_cm": {"start": [78, 117, 134, 177, 214, 4414], "top": ["674i", 516, 599, 1023, 1071, 1647], "end": [84, 152, 247, 939, 985, 2904], "H₂ in the gas": [4437]}, "zero_point_energy_to_add_eV": {"barrier": {"H": -0.017, "D": -0.012}, "top_over_H₂_in_the_gas": {"H": 0.03, "D": 0.02}, "reverse_barrier": {"H": -0.028, "D": -0.02}, "reaction_energy": {"H": 0.011, "D": 0.008}}}, "rates": {"about": "Estimates as (kT/h) exp(−barrier/kT), with any zero-point term above, and with no entropy or tunnelling. They are for atoms that already lie as at that end, so the supply of a reactant isn't in them. A barrier under 0.15 eV has none, nor has a path with no top between its ends, or an end that is held or that lies over a dip. The isotope ratio is from the harmonic partition functions of the modes above. An error of 0.1 eV is a factor of 18 at 125 °C, and of 6 at 400 °C.", "forward at 125 °C": {"log10_per_second": {"HSE06": 3.4, "HISS": 2.6, "LC-ωPBE": 2.6, "r²SCAN": 3.6, "r²SCAN+rVV10": 4.1, "RPBE": 0.3}, "spread_in_decades": 3.8, "rate_over_that_with_D_for_every_moving_H": 3.2}, "forward at 400 °C": {"log10_per_second": {"HSE06": 7.5, "HISS": 7.1, "LC-ωPBE": 7.1, "r²SCAN": 7.7, "r²SCAN+rVV10": 8.0, "RPBE": 5.7}, "spread_in_decades": 2.3, "rate_over_that_with_D_for_every_moving_H": 2.5}, "reverse at 125 °C": {"log10_per_second": {"HSE06": 5.0, "HISS": 4.0, "LC-ωPBE": 3.0, "r²SCAN": 7.2, "r²SCAN+rVV10": 7.1, "RPBE": 6.1}, "spread_in_decades": 4.2, "rate_over_that_with_D_for_every_moving_H": 2.2}, "reverse at 400 °C": {"log10_per_second": {"HSE06": 8.5, "HISS": 7.9, "LC-ωPBE": 7.3, "r²SCAN": 9.8, "r²SCAN+rVV10": 9.7, "RPBE": 9.1}, "spread_in_decades": 2.5, "rate_over_that_with_D_for_every_moving_H": 1.8}}, "electrons_in_HSE06": {"gap of 4H-SiC, eV": 3.13, "start": {"iao_charges": {"H266": 0.0, "H267": 0.0, "C19": -0.83}, "hirshfeld_spins": {"C19": 0.6}, "localised orbitals over the valence edge of 4H-SiC": [{"eV": 2.18, "spin": "down", "filling": 0.0, "largest_shares": {"C19": 0.55}}]}, "top": {"iao_charges": {"H266": 0.05, "H267": 0.06, "C19": -0.92}, "hirshfeld_spins": {"C19": 0.35, "H267": 0.29, "H266": 0.08}, "localised orbitals over the valence edge of 4H-SiC": [{"eV": 0.37, "spin": "up", "filling": 1.0, "largest_shares": {"C19": 0.3, "H267": 0.26, "H266": 0.09}}, {"eV": 3.03, "spin": "down", "filling": 0.0, "largest_shares": {"C19": 0.29, "H267": 0.28, "H266": 0.1}}]}, "end": {"iao_charges": {"H266": 0.21, "H267": 0.01, "C19": -1.0}, "hirshfeld_spins": {"H267": 0.91}, "localised orbitals over the valence edge of 4H-SiC": [{"eV": -1.68, "spin": "up", "filling": 1.0, "largest_shares": {"H267": 0.56}}]}}, "ends_in_HSE06": {"start": [{"atom": "H266", "bonds_angstrom": {"H267": 0.745}}, {"atom": "H267", "bonds_angstrom": {"H266": 0.745}}, {"atom": "C19", "bonds_angstrom": {"Si17": 1.842, "Si26": 1.844, "Si25": 1.847}, "bond_angles_degrees": [115.2, 115.4, 115.5]}], "end": [{"atom": "H266", "bonds_angstrom": {"C19": 1.098}}, {"atom": "H267", "bonds_angstrom": {}}, {"atom": "C19", "bonds_angstrom": {"H266": 1.098, "Si17": 1.87, "Si26": 1.871, "Si25": 1.872}, "bond_angles_degrees": [106.8, 106.8, 109.1, 110.9, 111.4, 111.5]}]}, "near_atoms_in_HSE06_angstrom": {"start": {"H267": [1.88, 0.81, -3.63], "H266": [1.84, 0.78, -2.88], "O229": [0.02, 2.08, 0.31], "C19": [0.1, -0.93, 2.19], "O264": [2.13, -0.76, -0.49], "O204": [-2.07, -0.96, -0.56], "O243": [0.1, -2.28, -1.13], "Si178": [-1.42, -2.46, -0.6], "Si182": [1.64, -2.32, -0.63], "Si13": [0.08, 2.36, 1.95], "Si25": [-1.46, -0.22, 2.88], "Si26": [1.66, -0.21, 2.86], "Si17": [0.11, -2.76, 1.96], "C27": [-1.42, 1.67, 2.86], "C28": [1.61, 1.68, 2.84], "C12": [-3.02, -0.86, 2.03], "C2": [-1.46, -3.31, 1.08], "O207": [-0.41, 2.97, -2.31], "C5": [1.66, -3.3, 0.99], "C20": [3.23, -0.84, 2.0], "C44": [-1.45, -0.86, 4.66], "C51": [1.65, -0.86, 4.65], "C36": [0.11, -3.37, 3.76], "O227": [0.36, -1.66, -5.09], "O217": [1.36, 0.38, -6.35], "O218": [5.05, 0.61, -4.48]}, "top, those over 0.1 Å from the start": {"H267": [0.0, 0.0, 0.0], "H266": [0.05, -0.37, 0.8]}, "end, those over 0.1 Å from the start": {"H267": [2.04, 1.14, -3.21], "H266": [0.08, -0.47, 1.02], "C19": [0.09, -0.87, 2.04]}}, "other_routes_in_r²SCAN": ["It came to the given one's energies again."], "run_times": ["r²SCAN relaxation in our DFT code (265 atoms): 40 s on 16 vCPUs (AMD EPYC).", "r²SCAN single point with a search for lower states in our DFT code, 5 runs (264 to 266 atoms): 95 to 758 s each on 16 vCPUs (AMD EPYC, Intel Xeon, Intel Xeon 6975P-C, Intel Xeon Platinum 8488C).", "sketches of the reaction's routes from a model of springs: 5 s on 2 vCPUs (AMD EPYC).", "searches for saddles and their ends with a learned potential, and not DFT (266 atoms): 23 s on one shared H100.", "r²SCAN single point in our DFT code, 3 runs (266 atoms): 86 to 205 s each on 16 vCPUs (Intel Xeon, Intel Xeon Platinum 8259CL).", "r²SCAN relaxation of a reaction's end in our DFT code, 7 runs (264 to 266 atoms): 125 to 777 s each on 16 vCPUs (AMD EPYC, Intel Xeon).", "search of the reaction's routes with the learned potential PET-MAD (266 atoms): 964 s on 16 vCPUs (AMD EPYC).", "r²SCAN elastic band in our DFT code, 2 runs (266 atoms): 2,236 to 4,021 s each on 16 vCPUs (Intel Xeon, Intel Xeon 6975P-C).", "HSE06 relaxation in our DFT code (265 atoms): 244 s on 16 vCPUs (AMD EPYC).", "HSE06 single point with a search for lower states in our DFT code (265 atoms): 29 s on one H200.", "HSE06 relaxation of a reaction's end in our DFT code, 3 runs (264 to 266 atoms): 531 to 1,171 s each on 16 vCPUs (AMD EPYC 9755, Intel Xeon).", "HSE06 elastic band in our DFT code (266 atoms): 6,395 s on 32 vCPUs (Intel Xeon).", "HSE06 single point with a search for lower states in our DFT code, 4 runs (264 to 266 atoms): 415 to 901 s each on 32 vCPUs (AMD EPYC, Intel Xeon).", "HISS single point with a search for lower states in our DFT code, 4 runs (264 to 266 atoms): 563 to 2,149 s each on 32 vCPUs (AMD EPYC, Intel Xeon).", "HISS single point with a search for lower states in our DFT code (265 atoms): 60 s on one H100.", "RPBE single point with a search for lower states in our DFT code, 5 runs (264 to 266 atoms): 102 to 227 s each on 16 vCPUs (AMD EPYC, Intel Xeon, Intel Xeon 6975P-C).", "r²SCAN+rVV10 single point with a search for lower states in our DFT code, 5 runs (264 to 266 atoms): 130 to 332 s each on 16 vCPUs (AMD EPYC, Intel Xeon).", "LC-ωPBE single point with a search for lower states in our DFT code, 4 runs (264 to 266 atoms): 1,125 to 1,896 s each on 32 vCPUs (AMD EPYC, Intel Xeon).", "LC-ωPBE single point with a search for lower states in our DFT code (265 atoms): 78 s on one H100.", "r²SCAN displacements of hydrogen in our DFT code, 3 runs (266 atoms): 707 to 779 s each on 16 vCPUs (Intel Xeon, Intel Xeon 6975P-C)."]}